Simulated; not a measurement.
{"formula": "MgCd2Se2S", "space_group": "Cmc2_1", "property": "refractive index and optical absorption", "method": {"name": "r²SCAN+rVV10 by independent particles, moved to HSE06's gap, without excitons, local fields, phonons or spin–orbit coupling", "program": "dft", "known_error": "In our tests on 54 crystals with direct gaps over 1.2 eV, it missed the refractive index measured below the gap by 3% on average, while Abbe numbers were about a quarter too high, and absorption near the edge was often only half the measured."}, "notes": ["The onsets share the error of HSE06's gap. In our tests on 150 semiconductors to which it gave 1 to 4 eV, HSE06 missed the measured gap by 0.3 eV on average, and was up to about 1 eV too narrow in ionic ones.", "The remaining notes are on the crystal's structure and ground state.", "The gap in r²SCAN+rVV10 is typically 20 to 30% too narrow, by our tests."], "caution": "Some of these results are doubtful; see the notes after them.", "structure": {"cell": {"a": 12.679, "b": 7.286, "c": 6.844}, "sites": [["Mg", "4a", 0, 0.153, 0], ["Cd", "8b", 0.1608, 0.3266, 0.4818], ["Se", "8b", 0.1607, 0.327, 0.869], ["S", "4a", 0, 0.1538, 0.3571]], "relaxed_in": "r²SCAN+rVV10", "starting_structure": "a calculated one from the Alexandria database"}, "values": {"refractive_index_at_long_wavelengths": 2.28, "electronic_permittivity": 5.2, "refractive_index_at_589_nm": 2.44, "refractive_index_at_589_nm_by_polarisation": {"along a": 2.43, "along b": 2.43, "along c": 2.44}, "birefringence_at_long_wavelengths": 0.007, "birefringence_at_589_nm": 0.007, "abbe_number": null, "onset_of_direct_absorption_at_1_per_μm_eV": 2.51, "onset_above_band_gap_eV": 0.05, "onset_of_direct_absorption_at_10_per_μm_eV": 3.66, "direct_absorption_at_589_nm_per_μm": 0, "efficiency_of_an_ideal_solar_cell_0.5_μm_thick_by_direct_absorption_percent": 12.1}, "ground_state": {"method": "r²SCAN+rVV10", "program": "dft", "energy_above_hull_meV_per_atom": 42, "magnetic_order": "none"}, "notes_on_the_results": {"notes": ["Every transition is moved up by 0.50 eV, which makes the least direct gap 2.46 eV, as in HSE06. That is also its band gap.", "The transition across r²SCAN+rVV10's least direct gap, at Γ, is allowed: its Kane energy 2|p|²/m is 6.37 eV, as a mean over polarisations (9.7 along a, 9.4 along b and 0.00 along c). That is summed over the 2 transitions within about 0.03 eV of the lowest. Another strong transition lies only 0.08 eV higher, and isn't counted.", "The polarisations' onsets lie close together: their spread, from where one reaches 1 per μm to where all do, is 0.07 eV.", "Up to 9 eV, the mean ε₂, smoothed, has peaks of 7.3 at 5.9 eV, 7.7 at 7.0 eV and 7.1 at 8.3 eV.", "The mean index rises by 0.2148 from 656 to 486 nm, for an Abbe number of 6.7, which doesn't count, since the crystal absorbs at or near those wavelengths.", "Sunlight (AM1.5G) offers 6.7 mA/cm² above the band gap of 2.46 eV, of which a film 500 nm thick on a mirror, with no reflection at its front, absorbs 6.1. With only the radiative loss of a perfect absorber with that gap, a film's efficiency would be 12.1%.", "Spin–orbit coupling, which is left out, narrows the band gap by 0.08 eV, and may move the onsets by as much."]}, "run_times": {"this_property": ["HSE06 single point with band energies (12 atoms, 36 k-points, bands at 1 k-point): 30 s on 16 vCPUs (AMD EPYC).", "r²SCAN+rVV10 single point with independent-particle optics, 2 runs (12 atoms, 72 k-points): 35 s (1 k-point for the optics, 22 empty bands) and 9.4 min (58 empty bands) on 4 vCPUs (AMD EPYC).", "Together these used 48 vCPU-minutes."]}}